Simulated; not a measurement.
{"formula": "PbRuF6", "space_group": "P-1", "property": "a calculation that gave no result", "of": {"calculation": "magnetocrystalline anisotropy", "settings": {"functional": "r2SCAN", "self-consistent": false}}, "method": {"name": "magnetocrystalline anisotropy, for the crystal as relaxed in r²SCAN", "program": "dft"}, "notes": ["The remaining notes are on the crystal's structure and ground state.", "The magnetic orders were compared without spin–orbit coupling, which is strong on Ru, and can change which is lowest.", "r²SCAN can choose the wrong magnetic order, or give one to a crystal that really has none."], "caution": "The crystal's structure or ground state is in some doubt; see the notes after the results.", "structure": {"cell": {"a": 4.724, "b": 5.551, "c": 5.619, "alpha": 96.33, "beta": 107.49, "gamma": 113.81}, "sites": [["Pb", "1a", 0, 0, 0], ["Ru", "1g", 0, 0.5, 0.5], ["F", "2i", 0.115, 0.2646, 0.6845], ["F", "2i", 0.2296, 0.4725, 0.2756], ["F", "2i", 0.3765, 0.8268, 0.7585]], "relaxed_in": "r²SCAN", "starting_structure": "a calculated one, made by putting other elements into a structure from the Materials Project or the Crystallography Open Database and relaxing it with the learned potential PET-OMat"}, "ground_state": {"method": "r²SCAN", "program": "dft", "energy_above_hull_meV_per_atom": 14, "magnetic_order": "ferromagnetic", "kind_of_order_is_decided_in_this_method": false}, "notes_on_the_results": {"notes": ["The anisotropy is not settled, since second variation couldn't be solved, and self-consistent runs alone aren't made for an order of so low a symmetry. The finest k-mesh has 150 points, with a smearing of 0.05 eV.", "The remaining notes are on the crystal's structure and ground state.", "The crystal's relaxation began in space group R-3 with 8 atoms in the primitive cell, and didn't keep that symmetry.", "The crystal lies 14 meV per atom above another structure of this formula, one from Alexandria in space group C2.", "The magnetic order is undecided, since the lowest states are too close to rank with confidence.", "Without a U, the gap in r²SCAN of a compound with moments on an open d shell can be several times too narrow."]}, "run_times": {"this_calculation": ["r²SCAN single point with force-theorem magnetic anisotropy, stopped by an error (8 atoms, 150 k-points, spin-polarised): 38 s on 16 vCPUs (Intel Xeon).", "r²SCAN single point (8 atoms, 150 k-points, spin-polarised): 58 s on 4 vCPUs (Intel Xeon).", "pymatgen, Ewald sums of magnetic dipoles: 1 s on 4 vCPUs (Intel Xeon).", "Together these used 14 vCPU-minutes."]}}